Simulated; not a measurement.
{"formula": "Pb2Cu7(AsO4)6", "space_group": "P-1", "property": "electric field gradients and quadrupole couplings", "method": {"name": "r²SCAN+U (U = 3 eV on Cu)", "program": "dft", "known_error": "In our tests on 74 crystals, none a known magnet or with a U, 83 quadrupole couplings lay typically 10% from the measured ones, but small ones can be far off, and in four salts with nearly degenerate d orbitals Fe's Mössbauer splittings were mostly 1.6 to 3 times too large."}, "notes": ["The gradients are for atoms at rest. Vzz is the tensor's principal value of largest size. A coupling is the size of eQVzz/h, for the isotope's tabulated quadrupole moment Q (Stone, IAEA, INDC(NDS)-0833, 2021). A site's number counts its element's sites in the structure's order.", "Spin–orbit coupling is left out, which can move the gradients at and beside Pb. In our tests it moved some heavy elements' by next to nothing, and Bi's in Bi₂Se₃ by over half.", "We haven't compared a gradient at Pb with measurement, so the known error doesn't cover it.", "The gradients are those of the magnetic state, whose order, uneven filling of the orbitals or slight distortion can give a site a gradient or an asymmetry that the structure's symmetry forbids. Where it makes a site's atoms differ, the largest is given. An NQR line leaves out the hyperfine field of that order, which would split it.", "The remaining notes are on the crystal's structure and ground state.", "In our tests on ten oxides and oxychlorides of divalent Cu, the gap in r²SCAN with a U missed measured ones by 0.4 eV on average, and was from 1.0 too narrow to 0.4 too wide.", "r²SCAN+U can choose the wrong magnetic order, or give one to a crystal that really has none.", "Where Cu is beyond divalent, the gap and the moments can be false: r²SCAN with a U gave both to LaCuO₃, whose films are paramagnetic metals (Wang et al., arXiv:2504.07369, 2025)."], "caution": "Some of these results are doubtful; see the notes after them.", "structure": {"cell": {"a": 5.163, "b": 8.375, "c": 11.283, "alpha": 90.31, "beta": 90.32, "gamma": 92.96}, "sites": [["Pb", "2i", 0.4979, 0.5379, 0.3304], ["Cu", "1a", 0, 0, 0], ["Cu", "1e", 0.5, 0.5, 0], ["Cu", "1f", 0.5, 0, 0.5], ["Cu", "2i", 0.0143, 0.7216, 0.8353], ["Cu", "2i", 0.036, 0.0825, 0.6779], ["As", "2i", 0.0251, 0.6603, 0.1155], ["As", "2i", 0.0318, 0.73, 0.5524], ["As", "2i", 0.4863, 0.0827, 0.2192], ["O", "2i", 0.1131, 0.3385, 0.3212], ["O", "2i", 0.1201, 0.7808, 0.9998], ["O", "2i", 0.1257, 0.7452, 0.2432], ["O", "2i", 0.1814, 0.9155, 0.5798], ["O", "2i", 0.191, 0.2454, 0.5544], ["O", "2i", 0.1958, 0.4918, 0.1025], ["O", "2i", 0.2371, 0.0978, 0.1218], ["O", "2i", 0.265, 0.6076, 0.5135], ["O", "2i", 0.2832, 0.0424, 0.818], ["O", "2i", 0.2933, 0.3933, 0.8782], ["O", "2i", 0.3322, 0.0214, 0.3474], ["O", "2i", 0.3747, 0.7284, 0.7748]], "relaxed_in": "r²SCAN+U (U = 3 eV on Cu)", "starting_structure": "a calculated one from the Materials Project"}, "values": {"sites": {"Pb": {"Vzz_1e21_V_per_m2": -6.15, "asymmetry": 0.06}, "Cu1": {"Vzz_1e21_V_per_m2": -18.8, "asymmetry": 0.16, "Vzz_axis": "at 87° to its shortest bond (to O)", "isotope": "63Cu", "quadrupole_coupling_size_MHz": 99.9, "highest_NQR_line_MHz": 50.2}, "Cu2": {"Vzz_1e21_V_per_m2": -10.6, "asymmetry": 0.17, "Vzz_axis": "at 90° to its shortest bond (to O)", "isotope": "63Cu", "quadrupole_coupling_size_MHz": 56.2, "highest_NQR_line_MHz": 28.3}, "Cu3": {"Vzz_1e21_V_per_m2": -14.2, "asymmetry": 0.16, "Vzz_axis": "at 88° to its shortest bond (to O)", "isotope": "63Cu", "quadrupole_coupling_size_MHz": 75.4, "highest_NQR_line_MHz": 37.9}, "Cu4": {"Vzz_1e21_V_per_m2": 21.0, "asymmetry": 0.59, "Vzz_axis": "towards a neighbouring O", "isotope": "63Cu", "quadrupole_coupling_size_MHz": 112, "highest_NQR_line_MHz": 59.1}, "Cu5": {"Vzz_1e21_V_per_m2": 24.0, "asymmetry": 0.12, "Vzz_axis": "towards a neighbouring O", "isotope": "63Cu", "quadrupole_coupling_size_MHz": 128, "highest_NQR_line_MHz": 63.9}, "As1": {"Vzz_1e21_V_per_m2": -3.92, "asymmetry": 0.84, "isotope": "75As", "quadrupole_coupling_size_MHz": 29.5, "highest_NQR_line_MHz": 16.4}, "As2": {"Vzz_1e21_V_per_m2": 5.62, "asymmetry": 0.82, "isotope": "75As", "quadrupole_coupling_size_MHz": 42.3, "highest_NQR_line_MHz": 23.4}, "As3": {"Vzz_1e21_V_per_m2": 5.08, "asymmetry": 0.66, "isotope": "75As", "quadrupole_coupling_size_MHz": 38.2, "highest_NQR_line_MHz": 20.4}, "O1": {"Vzz_1e21_V_per_m2": 12.6, "asymmetry": 0.75, "isotope": "17O", "quadrupole_coupling_size_MHz": 7.78, "highest_NQR_line_MHz": 2.14}, "O2": {"Vzz_1e21_V_per_m2": 11.5, "asymmetry": 0.69, "isotope": "17O", "quadrupole_coupling_size_MHz": 7.15, "highest_NQR_line_MHz": 1.99}, "O3": {"Vzz_1e21_V_per_m2": 12.8, "asymmetry": 0.57, "isotope": "17O", "quadrupole_coupling_size_MHz": 7.9, "highest_NQR_line_MHz": 2.24}, "O4": {"Vzz_1e21_V_per_m2": -12.2, "asymmetry": 0.94, "isotope": "17O", "quadrupole_coupling_size_MHz": 7.55, "highest_NQR_line_MHz": 2.02}, "O5": {"Vzz_1e21_V_per_m2": 13.2, "asymmetry": 0.41, "isotope": "17O", "quadrupole_coupling_size_MHz": 8.15, "highest_NQR_line_MHz": 2.37}, "O6": {"Vzz_1e21_V_per_m2": 11.4, "asymmetry": 0.81, "isotope": "17O", "quadrupole_coupling_size_MHz": 7.03, "highest_NQR_line_MHz": 1.92}, "O7": {"Vzz_1e21_V_per_m2": 13.0, "asymmetry": 0.64, "isotope": "17O", "quadrupole_coupling_size_MHz": 8.06, "highest_NQR_line_MHz": 2.27}, "O8": {"Vzz_1e21_V_per_m2": 13.4, "asymmetry": 0.3, "isotope": "17O", "quadrupole_coupling_size_MHz": 8.27, "highest_NQR_line_MHz": 2.44}, "O9": {"Vzz_1e21_V_per_m2": 13.2, "asymmetry": 0.49, "isotope": "17O", "quadrupole_coupling_size_MHz": 8.15, "highest_NQR_line_MHz": 2.35}, "O10": {"Vzz_1e21_V_per_m2": 13.4, "asymmetry": 0.38, "isotope": "17O", "quadrupole_coupling_size_MHz": 8.29, "highest_NQR_line_MHz": 2.42}, "O11": {"Vzz_1e21_V_per_m2": 12.6, "asymmetry": 0.76, "isotope": "17O", "quadrupole_coupling_size_MHz": 7.79, "highest_NQR_line_MHz": 2.14}, "O12": {"Vzz_1e21_V_per_m2": 12.7, "asymmetry": 0.64, "isotope": "17O", "quadrupole_coupling_size_MHz": 7.86, "highest_NQR_line_MHz": 2.21}}}, "ground_state": {"method": "r²SCAN+U", "program": "dft", "energy_above_hull_meV_per_atom": 0, "magnetic_order": "ferrimagnetic"}, "notes_on_the_results": {"notes": ["By Löwdin's projections, Cu1's d orbitals hold 9.22 electrons, and dxy + dx²−y² − (dxz + dyz)/2 − dz² is −0.71, with z along the axis of Vzz; Cu4's d orbitals hold 9.24 electrons, and dxy + dx²−y² − (dxz + dyz)/2 − dz² is +0.63, with z along the axis of Vzz; Cu5's d orbitals hold 9.23 electrons, and dxy + dx²−y² − (dxz + dyz)/2 − dz² is +0.71, with z along the axis of Vzz. These counts move charge from anions to cations, so they compare only between sites with like neighbours, and to about 0.03 electron. A positive imbalance makes Vzz more positive, but uneven p orbitals, which aren't counted, often outweigh it.", "Where the asymmetry is near 1, Vzz's sign and axis say little.", "The remaining notes are on the crystal's structure and ground state.", "The electrons with a U may settle in several states, and this is the lowest that a search found in this cell."]}, "run_times": {"this_property": ["r²SCAN+U single point with electric field gradients (39 atoms, 96 k-points, spin-polarised): 2.9 min on 16 vCPUs (AMD EPYC).", "r²SCAN+U single point (39 atoms, 96 k-points, spin-polarised): 3.4 min on 16 vCPUs (AMD EPYC).", "Together these used 1.7 vCPU-hours."]}}